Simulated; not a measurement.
{"formula": "Sm4Ge3S12", "space_group": "R3c", "property": "orbital make-up of the electronic states", "method": {"name": "r²SCAN, with Löwdin's projections of the states", "program": "our DFT code", "known_error": "In our tests on 61 crystals, our DFT code and VASP agreed within 0.05 eV on a centre and 1 point on a share nine times in ten, but another choice of orbitals often changes a share by 10 to 60% of itself, and typically moves a centre by 0.1 eV, or by 0.3 for an early metal's d and 0.7 for a metal's p."}, "notes": ["Our DFT code projects the states on free atoms' orbitals, made orthogonal by Löwdin's method, and our own script averages over energy, so counts and shares are approximate.", "A shell's centre is the mean energy of the middle 80% of its filled states, over all its element's atoms, and its marks are the means around their 10% and 90% points. Its count includes its share of the bonds, so a formally empty shell has one too.", "Energies are from the valence-band top, and states are counted down to −17 eV. A shell may have gaps between its marks, so its centre is a mean and needn't be a level. Weight in a distant band can pull a mark far out, and the centre too.", "The shares of the highest filled and the lowest empty state are means over any states that are degenerate with them. Those within 0.3 eV can differ, since a flatter band nearby can outweigh that state.", "The rest of the states lies in shells that aren't named, such as most elements' outer s, or in no orbital, as between the atoms. Most metals' empty p shells aren't projected on, so their neighbours' counts and shares take in part of that weight.", "The d shell of Sm is wide enough to take in part of the neighbours' states, so its weight in the filled states can be too high.", "The remaining notes are on the crystal's structure and ground state.", "Sm is calculated as trivalent, with its 4f electrons held in the core, so their moment and levels are left out. Its PAW file is pslibrary's, regenerated with an added f projector that was set by agreement with VASP.", "Sm's empty 4f level may really lie below the conduction band, and narrow the gap.", "The gap in r²SCAN is usually too narrow, unless a real 4f level lies inside it."], "values": {"filled_shells": {"Sm 5d": {"electrons_per_atom": 1.7, "centre_eV": null, "lower_mark_eV": null, "upper_mark_eV": -1.0}, "Ge 4s": {"electrons_per_atom": 1.2, "centre_eV": -9.96, "lower_mark_eV": -14.0, "upper_mark_eV": -6.3}, "Ge 4p": {"electrons_per_atom": 2.2, "centre_eV": null, "lower_mark_eV": null, "upper_mark_eV": -2.4}, "S 3p": {"electrons_per_atom": 4.6, "centre_eV": -2.23, "lower_mark_eV": -4.9, "upper_mark_eV": -0.6}}, "shares_within_0.3_eV_of_the_valence_band_top_percent": {"S 3p": 94, "Sm 5d": 3, "Ge 4p": 1, "the rest": 3}, "shares_within_0.3_eV_of_the_conduction_band_bottom_percent": {"Sm 5d": 41, "S 3p": 26, "Ge 4s": 18, "Ge 4p": 4, "the rest": 11}, "shares_of_the_highest_filled_state_percent": {"S 3p": 96, "Sm 5d": 2, "the rest": 2}, "shares_of_the_lowest_empty_state_percent": {"Sm 5d": 52, "S 3p": 19, "Ge 4s": 11, "Ge 4p": 6, "the rest": 13}}, "structure": {"cell": {"a": 19.312, "c": 7.896}, "sites": [["Sm", "6a", 0, 0, 0], ["Sm", "18b", 0.0064, 0.2345, 0.2154], ["Ge", "18b", 0.1467, 0.4678, 0.3299], ["S", "18b", 0.0633, 0.3927, 0.5317], ["S", "18b", 0.0884, 0.2023, 0.505], ["S", "18b", 0.1231, 0.0592, 0.2498], ["S", "18b", 0.1516, 0.3789, 0.1637]], "relaxed_in": "r²SCAN", "starting_structure": "a calculated one from the Materials Project"}, "ground_state": {"method": "r²SCAN", "program": "our DFT code", "energy_above_hull_meV_per_atom": 0, "magnetic_order_without_4f_moments": "none"}, "notes_on_the_results": {"notes": ["Part of Sm 5d lies far down, among the s bands, which pull its lower mark down to −11.4 eV, and can pull its centre too, which comes out at −3.32 eV, so neither is given as a value.", "Part of Ge 4p lies far down, among the s bands, which pull its lower mark down to −12.4 eV, and can pull its centre too, which comes out at −6.39 eV, so neither is given as a value."]}, "run_times": {"this_property": ["Our DFT code, r²SCAN single point with density of states (38 atoms, 4×4×4 k-mesh, 8×8×8 k-mesh for the density of states): 3.9 min on 16 vCPUs (AMD EPYC)."]}}